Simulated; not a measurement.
{"formula": "SrAgZn2Ge", "space_group": "Imm2", "property": "electric field gradients and quadrupole couplings", "method": {"name": "r²SCAN", "program": "dft", "known_error": "In our tests on 74 crystals, 83 quadrupole couplings of various elements lay typically 10% from the measured ones, and within 25% four times in five, though small ones can be far off."}, "notes": ["The gradients are for atoms at rest. Vzz is the tensor's principal value of largest size. A coupling is the size of eQVzz/h, for the isotope's tabulated quadrupole moment Q (Stone, IAEA, INDC(NDS)-0833, 2021). A site's number counts its element's sites in the structure's order."], "caution": "Some of these results are doubtful; see the notes after them.", "values": {"sites": {"Sr": {"Vzz_1e21_V_per_m2": 2.24, "asymmetry": 0.21, "isotope": "87Sr", "quadrupole_coupling_size_MHz": 16.5, "highest_NQR_line_MHz": 2.75}, "Ag": {"Vzz_1e21_V_per_m2": -5.4, "asymmetry": 0.67}, "Zn1": {"Vzz_1e21_V_per_m2": -1.63, "asymmetry": 0.38, "Vzz_axis": "along c (towards a neighbouring Ge)", "isotope": "67Zn", "quadrupole_coupling_size_MHz": 4.82, "highest_NQR_line_MHz": 1.41}, "Zn2": {"Vzz_1e21_V_per_m2": 2.3, "asymmetry": 0.46, "Vzz_axis": "along b", "isotope": "67Zn", "quadrupole_coupling_size_MHz": 6.78, "highest_NQR_line_MHz": 1.96}, "Ge": {"Vzz_1e21_V_per_m2": 6.34, "asymmetry": 0.15, "isotope": "73Ge", "quadrupole_coupling_size_MHz": 30.0, "highest_NQR_line_MHz": 5.0}}}, "structure": {"cell": {"a": 4.339, "b": 4.464, "c": 10.68}, "sites": [["Sr", "2a", 0, 0, 0], ["Ag", "2b", 0, 0.5, 0.2546], ["Zn", "2a", 0, 0, 0.6185], ["Zn", "2b", 0, 0.5, 0.7524], ["Ge", "2a", 0, 0, 0.3847]], "relaxed_in": "r²SCAN", "starting_structure": "a calculated one from the Alexandria database"}, "ground_state": {"method": "r²SCAN", "program": "dft", "energy_above_hull_meV_per_atom": 67, "magnetic_order": "none"}, "notes_on_the_results": {"notes": ["At Sr, Ag and Ge, a coarser mesh of k-points may change the gradient by up to a quarter, or by 0.04 × 10²¹ V/m² where it is small."]}, "run_times": {"this_property": ["r²SCAN single point with electric field gradients (5 atoms, 3,840 k-points): 27 s on 16 vCPUs (AMD EPYC).", "r²SCAN single point with electric field gradients (5 atoms, 2,000 k-points): 52 s on 4 vCPUs (AMD EPYC).", "Together these used 11 vCPU-minutes."]}}